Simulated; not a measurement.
{"formula": "Co4Al3Ge", "space_group": "Pmmm", "property": "magnetocrystalline anisotropy and orbital moments", "method": {"name": "r²SCAN with spin–orbit coupling, in the projected form, by second variation, summed by tetrahedra, without the spins' canting", "program": "dft", "known_error": "On 20 ferromagnetic metals in our tests, given their measured structures and orders, it had the measured easy direction for 16 and the anisotropy constant within a factor of two for 10, but another order can reverse its sign. r²SCAN has no unique form for spins that can tilt. On 60 random magnets with small cells, in the DFT code but with smearing, older PAW data and coarser k-meshes, the spin–orbit part in its multicollinear form, which we trust less, differed from the projected form's by a median of 21%, and had the other sign for 6."}, "notes": ["The anisotropy is for 0 K, and includes the dipolar energy. We haven't tested the orbital moments against measurements.", "The remaining notes are on the crystal's structure and ground state.", "r²SCAN puts the magnetic metals Cr, Fe and Co too low in energy beside many of their compounds, so one that has been made can seem unstable, most of all where that element is among its competing phases.", "r²SCAN can give a metal moments that are too large, or that the real one lacks, and can choose the wrong order."], "caution": "The crystal's structure or ground state is in some doubt; see the notes after the results.", "structure": {"cell": {"a": 2.887, "b": 3.994, "c": 7.982}, "sites": [["Co", "1a", 0, 0, 0], ["Co", "1c", 0, 0, 0.5], ["Co", "2r", 0, 0.5, 0.2565], ["Al", "1f", 0.5, 0.5, 0], ["Al", "2s", 0.5, 0, 0.2448], ["Ge", "1h", 0.5, 0.5, 0.5]], "relaxed_in": "r²SCAN", "starting_structure": "a calculated one from the Alexandria database"}, "values": {"anisotropy_constant_MJ_per_m3": 0.02, "anisotropy_energy_meV_per_magnetic_atom": 0.0028, "easy_axis": "[0 4 −3]", "hard_axis": "[031]", "direction_is_clear_of_the_k_point_error": false, "orbital_moments_μB": {"spins along [0 4 −3]": {"Co1": 0.024, "Co2": 0.028, "Co3": 0.027}, "spins along a": {"Co1": 0.025, "Co2": 0.025, "Co3": 0.025}}}, "ground_state": {"method": "r²SCAN", "program": "dft", "energy_above_hull_meV_per_atom": 27, "magnetic_order": "antiferromagnetic", "kind_of_order_is_decided_in_this_method": false}, "notes_on_the_results": {"notes": ["In the calculated order, spins are opposed in half of the Co2–Co3 pairs at 2.79 Å and in half of the Co1–Co3 pairs at 2.86 Å. An element's sites are numbered as they come in the structure. The real crystal's pattern can be another.", "Spin–orbit coupling is added to the collinear state by second variation. In r²SCAN the spin moments within atomic spheres are Co1 ±0.76, Co2 ±0.80, Co3 ±0.78 μB.", "The easiest direction comes out as [0 4 −3]. Spins along a cost 0.0028 meV per magnetic atom more, and along [031], the hardest, 0.0089. The barrier between the first two is K = 0.0197 MJ/m³, to within about 0.0111 from the k-points and how they are summed. K is too near its error, so which direction is easier isn't settled. The order has less symmetry than the crystal, and these directions are for one of its domains.", "In meV per magnetic atom, the energy along a less that along [0 4 −3] is made of +0.0089 from spin–orbit coupling in second variation with smearing, +0.0006 from removing the smearing and −0.0067 from the dipolar fields between the atoms (without a sample's shape). Half the change in each element's spin–orbit energy is Co +0.0073, Al +0.0003, Ge +0.0014. That splits what two elements cause together equally between them, and would add up to the first part if second order were exact.", "Orbital moments are means over a site's atoms, projected on orthogonalised (Löwdin) atomic orbitals, in second variation, and positive where parallel to the atom's spin.", "The dipolar part is summed over the spin density of the run without spin–orbit coupling. It leaves out each atom's field on itself, taking an atom to be all the points that lie nearest to it. With touching spheres as the atoms, it would be −0.0062 meV per magnetic atom, in place of −0.0067.", "In its projected form, r²SCAN sees the spin density only along the direction that is being tested, so a tilt of the spins away from that direction has no exchange field. Symmetry lets the spins cant when they lie along some of these directions. The projected form leaves out the energy of that canting, which can exceed the whole anisotropy, and reverse its sign.", "The finest k-mesh has 1,920 points. The directions' energies are summed on it by tetrahedra, which have no smearing but converge more slowly with the k-mesh. The density, the spin and orbital moments and the elements' shares have a Gaussian smearing of 0.1 eV. The PAW data and the cutoff, of 561 eV, are the defaults of the DFT code.", "The remaining notes are on the crystal's structure and ground state.", "In its magnetic order, a distortion strains the crystal by up to 1.4%, which is averaged out in the structure that is given."]}, "run_times": {"this_property": ["r²SCAN single point (16 atoms, 240 k-points, spin-polarised): 30 s on 8 vCPUs (Intel Xeon).", "NumPy and SciPy, dipolar sum over the spin density: 6 s on 8 vCPUs (Intel Xeon).", "r²SCAN single point with force-theorem magnetic anisotropy, continued from the converged state (16 atoms, 240 k-points, 1,920-point k-mesh for the non-self-consistent bands, spin-polarised): 13 min on 8 vCPUs (Intel Xeon).", "Together these used 1.9 vCPU-hours."]}}